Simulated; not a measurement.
{"formula": "Hf2PdSb3", "space_group": "P-4m2", "property": "orbital make-up of the electronic states", "method": {"name": "r²SCAN, with Löwdin's projections of the states", "program": "our DFT code", "known_error": "In our tests on 61 crystals, our DFT code and VASP agreed within 0.05 eV on a centre and 1 point on a share nine times in ten, but another choice of orbitals often changes a share by 10 to 60% of itself, and typically moves a centre by 0.1 eV, or by 0.3 for an early metal's d and 0.7 for a metal's p."}, "notes": ["Our DFT code projects the states on free atoms' orbitals, made orthogonal by Löwdin's method, and our own script averages over energy, so counts and shares are approximate.", "A shell's centre is the mean energy of the middle 80% of its filled states, over all its element's atoms, and its marks are the means around their 10% and 90% points. Its count includes its share of the bonds, so a formally empty shell has one too.", "Energies are from the Fermi level, and states are counted down to −12 eV, or −17 for Hf 5d, Sb 5s and Sb 5p. A shell may have gaps between its marks, so its centre is a mean and needn't be a level. Weight in a distant band can pull a mark far out, and the centre too.", "Densities of states are of both spins, and are converged to about 5%, except beside narrow peaks and in dips. Those at the Fermi level are averaged over about 0.1 eV, so beside a steep edge they take in its tail.", "The rest of the states lies in shells that aren't named, such as most elements' outer s, or in no orbital, as between the atoms. Most metals' empty p shells aren't projected on, so their neighbours' counts and shares take in part of that weight.", "These states are calculated without spin–orbit coupling, which would split Hf 5d and Sb 5p."], "structure": {"cell": {"a": 3.934, "c": 8.568}, "sites": [["Hf", "2g", 0, 0.5, 0.2622], ["Pd", "1a", 0, 0, 0], ["Sb", "1b", 0.5, 0.5, 0], ["Sb", "2g", 0, 0.5, 0.6209]], "relaxed_in": "r²SCAN", "starting_structure": "a calculated one from the Materials Project"}, "values": {"filled_shells": {"Hf 5d": {"electrons_per_atom": 3.1, "centre_eV": -2.39, "lower_mark_eV": null, "upper_mark_eV": -0.5}, "Pd 4d": {"electrons_per_atom": 9.3, "centre_eV": -3.28, "lower_mark_eV": -4.7, "upper_mark_eV": -1.6}, "Sb 5s": {"electrons_per_atom": 1.6, "centre_eV": -9.45, "lower_mark_eV": -10.9, "upper_mark_eV": -5.3}, "Sb 5p": {"electrons_per_atom": 3.5, "centre_eV": -2.92, "lower_mark_eV": -5.6, "upper_mark_eV": -0.8}}, "states_at_the_fermi_level_per_eV_per_atom": 0.45, "mean_states_per_eV_per_atom_in_ranges_from_the_fermi_level": {"−1.5 to 0 eV": 0.67, "−0.3 to 0 eV": 0.54, "0 to 0.3 eV": 0.4, "0 to 1.5 eV": 0.45}, "shares_at_the_fermi_level_percent": {"Hf 5d": 45, "Sb 5p": 35, "Pd 4d": 11, "Sb 5s": 1, "the rest": 8}, "states_at_the_fermi_level_per_eV_per_atom_of_its_element": {"Hf 5d": 0.61, "Pd 4d": 0.29, "Sb 5s": 0.014, "Sb 5p": 0.32}}, "ground_state": {"method": "r²SCAN", "program": "our DFT code", "energy_above_hull_meV_per_atom": 91, "magnetic_order": "none"}, "notes_on_the_results": {"notes": ["Part of Hf 5d lies far down, among the s bands, which pull its lower mark down to −7.3 eV, so that isn't given as a value.", "Within 1.5 eV of the Fermi level the density of states, per eV and atom and averaged over about 0.1 eV, is highest (0.94) at the lower end of that range. Within 1.5 eV of the Fermi level it is lowest (0.23) at +1.35 eV."]}, "run_times": {"this_property": ["Our DFT code, r²SCAN single point with density of states (6 atoms, 324 k-points, 2,312-point k-mesh for the density of states): 51 s on 4 vCPUs (AMD EPYC)."]}}